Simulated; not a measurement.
{"material": "amorphous Fe₅₇B₃₅Zr₈", "nominal_atomic_percent": {"B": 35.0, "Fe": 57.0, "Zr": 8.0}, "how_its_cells_were_made": "The learned potential PET-OMat-S 1.0 cooled 4 melts of about 100 atoms (starting temperature 2500 to 2900 K) at 68 to 80 K/ps, with its pressure corrected to DFT's, to 45% of their starting temperature, and then to 300 K in a few ps. VASP, in r²SCAN at one k-point, with collinear spin from a ferromagnetic start, then relaxed each glass's atoms and volume at 0 K. So fast a quench leaves more disorder than a real glass has, and the composition may really crystallise or unmix.", "cell": "Number 2 of 4. One cell's values scatter about the glass's.", "atoms_in_the_cell": {"B": 36, "Fe": 58, "Zr": 8}, "structure": {"method": "A learned potential's quench, relaxed in r²SCAN by VASP.", "cubic_cell_side_angstrom": 10.159, "positions_angstrom": {"B": [[10.04, 7.92, 6.15], [9.68, 6.88, 9.68], [8.8, 0.52, 4.93], [7.37, 2.61, 8.0], [5.0, 2.77, 0.63], [9.43, 7.99, 2.38], [5.67, 1.23, 5.94], [5.04, 9.5, 8.71], [4.56, 1.96, 2.25], [3.37, 7.08, 1.68], [8.95, 0.54, 10.0], [6.88, 4.83, 5.14], [3.48, 8.73, 3.89], [6.12, 3.7, 4.11], [2.99, 2.45, 3.28], [0.27, 0.38, 4.28], [0.17, 3.75, 9.17], [3.76, 8.99, 7.37], [0.79, 8.12, 9.67], [0.05, 4.5, 5.2], [4.04, 2.24, 9.4], [2.78, 5.88, 0.67], [0.57, 7.21, 3.22], [1.51, 1.28, 7.41], [8.99, 10.16, 8.28], [2.24, 9.95, 6.84], [9.81, 5.21, 9.93], [2.4, 7.4, 3.94], [5.22, 8.76, 4.05], [3.0, 5.84, 4.64], [6.21, 5.57, 9.01], [10.14, 2.93, 2.39], [1.79, 3.5, 2.6], [5.55, 8.54, 10.12], [2.43, 0.61, 0.03], [1.76, 4.26, 8.29]], "Fe": [[6.14, 3.22, 6.43], [8.04, 4.34, 8.93], [7.2, 9.61, 9.22], [8.93, 3.56, 0.89], [5.66, 1.28, 8.1], [3.49, 4.29, 9.67], [7.74, 0.89, 6.77], [1.03, 6.47, 5.1], [6.98, 5.63, 7.05], [1.54, 6.14, 9.11], [6.05, 7.07, 5.28], [6.6, 4.66, 0.83], [3.33, 0.54, 8.36], [9.83, 2.43, 4.62], [2.13, 5.83, 2.77], [4.43, 6.89, 3.43], [1.95, 1.4, 5.25], [9.6, 8.25, 8.17], [7.21, 1.88, 4.59], [5.87, 0.43, 3.04], [2.88, 2.23, 1.13], [0.02, 10.13, 6.49], [6.46, 2.68, 2.24], [7.85, 8.03, 6.76], [1.23, 1.52, 2.97], [9.55, 8.76, 4.32], [1.69, 9.05, 4.98], [8.23, 3.84, 3.42], [3.69, 7.5, 5.94], [4.72, 4.92, 5.24], [1.81, 2.4, 9.06], [2.14, 3.92, 4.67], [0.83, 10.11, 9.03], [0.84, 6.8, 1.14], [3.97, 0.06, 5.46], [4.69, 0.51, 0.47], [0.42, 1.64, 0.65], [0.15, 4.84, 3.1], [5.78, 9.4, 6.71], [6.45, 5.52, 3.1], [1.7, 7.91, 7.3], [4.67, 2.32, 4.42], [4.42, 8.78, 1.9], [8.45, 3.59, 6.24], [9.19, 8.74, 0.46], [9.34, 2.03, 8.44], [7.14, 9.41, 4.74], [7.58, 7.05, 9.43], [5.62, 7.52, 8.15], [5.71, 3.59, 8.86], [1.35, 4.29, 0.77], [3.45, 0.46, 3.13], [4.52, 5.49, 7.65], [8.71, 5.99, 1.45], [4.99, 6.4, 0.34], [0.76, 3.17, 6.78], [2.39, 5.42, 6.69], [7.27, 2.0, 10.11]], "Zr": [[6.9, 8.1, 2.1], [9.77, 5.71, 7.39], [8.65, 0.7, 2.44], [4.15, 4.4, 2.38], [1.45, 9.26, 1.95], [3.56, 2.87, 6.99], [3.17, 8.23, 9.67], [8.58, 6.42, 4.47]]}}, "density": {"method": "The volume that VASP's r²SCAN gave after the learned potential's quench.", "known_error": "Against 31 measured amorphous metals it was 3% high on average, and its root-mean-square error in a change was 9%.", "g_per_cm3": 6.9}}